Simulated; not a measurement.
{"formula": "Ag3Sc2SnSe6", "space_group": "C2/m", "property": "electric field gradients and quadrupole couplings", "method": {"name": "r²SCAN", "program": "dft", "known_error": "In our tests on 74 crystals, 83 quadrupole couplings of various elements lay typically 10% from the measured ones, and within 25% four times in five, though small ones can be far off."}, "notes": ["The gradients are for atoms at rest. Vzz is the tensor's principal value of largest size. A coupling is the size of eQVzz/h, for the isotope's tabulated quadrupole moment Q (Stone, IAEA, INDC(NDS)-0833, 2021). A site's number counts its element's sites in the structure's order.", "Spin–orbit coupling is left out, which can move the gradients at and beside Sn. In our tests it moved some heavy elements' by next to nothing, and Bi's in Bi₂Se₃ by over half."], "caution": "Some of these results are doubtful; see the notes after them.", "values": {"sites": {"Ag1": {"Vzz_1e21_V_per_m2": 2.04, "asymmetry": 0.27}, "Ag2": {"Vzz_1e21_V_per_m2": 2.28, "asymmetry": 0.37}, "Sc": {"Vzz_1e21_V_per_m2": 0.3, "asymmetry": 0.52, "Vzz_axis": "at 52° to its shortest bond (to Se)", "isotope": "45Sc", "quadrupole_coupling_size_MHz": 1.61, "highest_NQR_line_MHz": 0.335}, "Sn": {"Vzz_1e21_V_per_m2": -0.35, "asymmetry": 0.82}, "Se1": {"Vzz_1e21_V_per_m2": 9.9, "asymmetry": 0.0}, "Se2": {"Vzz_1e21_V_per_m2": -1.48, "asymmetry": 0.74}, "Se3": {"Vzz_1e21_V_per_m2": -14.9, "asymmetry": 0.31}}}, "structure": {"cell": {"a": 17.734, "b": 3.944, "c": 7.931, "beta": 103.38}, "sites": [["Ag", "2a", 0, 0, 0], ["Ag", "4i", 0.3316, 0, 0.6612], ["Sc", "4i", 0.3317, 0, 0.1603], ["Sn", "2c", 0, 0, 0.5], ["Se", "4i", 0.1648, 0, 0.5974], ["Se", "4i", 0.1744, 0, 0.08], ["Se", "4i", 0.4941, 0, 0.24]], "relaxed_in": "r²SCAN", "starting_structure": "a calculated one from the Alexandria database"}, "ground_state": {"method": "r²SCAN", "program": "dft", "energy_above_hull_meV_per_atom": 47, "magnetic_order": "none"}, "notes_on_the_results": {"notes": ["At Ag1, Ag2, Sn, Se1, Se2 and Se3, a coarser mesh of k-points may change the gradient by up to a quarter, or by 0.04 × 10²¹ V/m² where it is small.", "Where the asymmetry is near 1, Vzz's sign and axis say little."]}, "run_times": {"this_property": ["r²SCAN single point with electric field gradients, 2 runs (12 atoms): 11 s (405 k-points) and 58 s (756 k-points) on 16 vCPUs."]}}